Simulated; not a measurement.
{"formula": "Bi2Se3", "space_group": "Pnma", "property": "Seebeck coefficient against doping and temperature", "of": {"carriers": "electrons"}, "method": {"name": "Boltzmann equation at a constant relaxation time, on HSE06's bands with spin–orbit coupling, as our own script fitted them to its levels and r²SCAN's", "program": "The DFT code and BoltzTraP2 26.3.1", "known_error": "In our tests on 16 doped crystals with gaps under 1 eV in r²SCAN, it missed 66 measured coefficients by 20 μV/K in the median, and nine in ten by under 70. Our checks add no k-points between the lines that a note describes, so a value can occasionally be off by several times what they show, above all where many bands cross near an edge, as in a supercell."}, "notes": ["Each mass is that of one parabolic band with as many electrons and the same conductivity or Seebeck coefficient. Those are of the electrons alone, and count the undoped crystal's own among them.", "The values without an axis are for grains of all orientations side by side.", "While one sign of carrier conducts, the coefficient depends on how the relaxation time changes with energy, and not on its length. The second set of values has scattering in proportion to the density of states, which in doped crystals missed measurements by more, nearly always falling short, and sometimes had the wrong sign.", "The highest power factor is sought among the dopings of 10¹⁷ to 10²¹ per cm³ that give the coefficient the carriers' own sign, and leave the Fermi level within 0.5 eV of the gap.", "Doping only moves the Fermi level in the static crystal's bands, which is crude at 10²¹ per cm³. Phonon drag and polarons are left out, and whether the crystal can be so doped or so heated isn't calculated.", "The remaining notes are on the crystal's structure and ground state.", "A real form can lie above another if it is made at high pressure or temperature. DFT can also misrank two forms, as r²SCAN puts rutile above anatase, and hcp Co above bcc.", "Without spin–orbit coupling, the gap in r²SCAN+rVV10 of a compound of Pb, Bi or Po can be far wider than the real one, as it is in PbTe and Bi₂Te₃.", "With spin–orbit coupling a gap in r²SCAN+rVV10 is usually too narrow, so it needn't be nearer the real one than the gap without."], "caution": "Some of these results are doubtful; see the notes after them.", "structure": {"cell": {"a": 11.963, "b": 4.121, "c": 11.541}, "sites": [["Bi", "4c", 0.0147, 0.25, 0.171], ["Bi", "4c", 0.3449, 0.25, 0.9614], ["Se", "4c", 0.0534, 0.25, 0.633], ["Se", "4c", 0.2161, 0.25, 0.3027], ["Se", "4c", 0.3745, 0.25, 0.5531]], "relaxed_in": "r²SCAN+rVV10", "starting_structure": "a measured one from the Crystallography Open Database"}, "values": {"net_doping_per_cm3": [1e+18, 1e+19, 1e+20, 1e+21], "seebeck_coefficient_microvolt_per_K": {"300 K": [-487, -291, -111, -30], "600 K": [-566, -368, -177, -53], "900 K": [-492, -416, -225, -77]}, "seebeck_coefficient_with_scattering_by_density_of_states_microvolt_per_K": {"300 K": [-445, -251, -85, 1], "600 K": [-524, -327, -136, -10], "900 K": [-521, -370, -175, -27]}, "seebeck_coefficient_by_axis_microvolt_per_K": {"a": {"300 K": [-495, -298, -109, -6], "600 K": [-556, -358, -161, -22], "900 K": [-529, -396, -201, -56]}, "b": {"300 K": [-491, -296, -123, -31], "600 K": [-582, -384, -196, -58], "900 K": [-498, -435, -244, -84]}, "c": {"300 K": [-479, -283, -102, -39], "600 K": [-556, -358, -168, -58], "900 K": [-464, -408, -218, -75]}}, "conductivity_over_relaxation_time_1e18_per_ohm_m_s": {"300 K": [0.058, 0.57, 5.0, 23], "600 K": [0.046, 0.46, 4.2, 22], "900 K": [0.049, 0.37, 3.4, 21]}, "conductivity_over_relaxation_time_by_axis_1e18_per_ohm_m_s": {"a": {"300 K": [0.042, 0.42, 3.9, 10], "600 K": [0.033, 0.33, 3.0, 10], "900 K": [0.032, 0.25, 2.3, 9.9]}, "b": {"300 K": [0.061, 0.6, 5.4, 36], "600 K": [0.053, 0.53, 5.0, 35], "900 K": [0.062, 0.46, 4.5, 33]}, "c": {"300 K": [0.07, 0.69, 5.6, 23], "600 K": [0.052, 0.51, 4.5, 23], "900 K": [0.054, 0.4, 3.6, 21]}}, "undoped_seebeck_coefficient_microvolt_per_K": {"600 K": -347, "900 K": -233}, "undoped_seebeck_coefficient_with_scattering_by_density_of_states_microvolt_per_K": {"600 K": -702, "900 K": -478}, "undoped_seebeck_coefficient_by_axis_microvolt_per_K": {"a": {"600 K": -657, "900 K": -417}, "b": {"600 K": -285, "900 K": -210}, "c": {"600 K": -256, "900 K": -168}}, "undoped_conductivity_over_relaxation_time_1e18_per_ohm_m_s": {"600 K": 0.00072, "900 K": 0.028}, "undoped_conductivity_over_relaxation_time_by_axis_1e18_per_ohm_m_s": {"a": {"600 K": 0.00043, "900 K": 0.016}, "b": {"600 K": 0.00087, "900 K": 0.036}, "c": {"600 K": 0.00086, "900 K": 0.032}}, "undoped_carriers_of_each_sign_per_cm3": {"600 K": 1.1e+16, "900 K": 5.2e+17}, "fermi_level_above_the_conduction_band_bottom_eV": {"300 K": [-0.09, -0.02, 0.06, 0.29], "600 K": [-0.23, -0.11, 0.03, 0.28], "900 K": [-0.38, -0.21, -0.02, 0.27]}, "conductivity_mass_in_electron_masses": {"300 K": [0.49, 0.49, 0.57, 1.2], "600 K": [0.61, 0.62, 0.68, 1.3], "900 K": [0.76, 0.76, 0.82, 1.3]}, "seebeck_mass_in_electron_masses": {"300 K": [0.95, 0.95, 0.88, 1.0], "600 K": [0.88, 0.87, 0.85, 0.89], "900 K": [0.86, 0.86, 0.86, 0.89]}, "highest_power_factor_over_relaxation_time_1e10_W_per_m_K2_s": {"300 K": 6.9, "600 K": 13, "900 K": 19}, "doping_at_that_power_factor_per_cm3": {"300 K": 5e+19, "600 K": 1e+20, "900 K": 2e+20}, "seebeck_coefficient_at_that_power_factor_microvolt_per_K": {"300 K": -164, "600 K": -171, "900 K": -172}, "gap_of_these_bands_eV": 0.99}, "ground_state": {"method": "r²SCAN+rVV10", "program": "dft", "energy_above_hull_meV_per_atom": 11, "magnetic_order": "none"}, "notes_on_the_results": {"notes": ["The bands are r²SCAN's, corrected by a fit to HSE06's own levels at 34 k-points. Near the edges the fit misses a point that is left out of it by about 6 meV, on average.", "The bands have a gap of 0.99 eV, against a gap of 0.80 eV in r²SCAN with spin–orbit coupling. HSE06 was made self-consistent on a thin k-mesh, which can widen a narrow gap by about 0.05 eV.", "Within 0.3 eV of their bottom, the conduction bands have minima at a point near k = (0, 0, 0.19) (2 valleys), at a point near k = (0, 0.1, 0) (2 valleys) and at a point near k = (0.5, 0.26, 0) (2 valleys, 0.25 eV higher). Here k is in the reciprocal axes of the conventional cell. Valleys with a barrier of under 15 meV between them count as one. Where two bands cross, the interpolation can make the crossing look like a valley.", "The sums count the calculated bands' states within 1.2 eV of the band edges, with BoltzTraP2's limit on the Fermi function's argument (fd._FD_XMAX) set to 60. For the second set, our script finds the mean squared velocity at each energy in bins of 0.005 meV, on up to eight randomly shifted k-meshes.", "BoltzTraP2 interpolated the bands from 774 k-points that symmetry leaves distinct, and misses further points near the edges by about 1 meV. The crystal's lattice planes lie up to 12.0 Å apart, so each k-point near a band edge was put on a line of 16 across the zone, at right angles to those planes. As a check, the sums were repeated with lines of half as many, and with a Fourier series that is smoother from one line to the next, each time with other random shifts. That changes the given tables of Seebeck coefficients and conductivities by 1% or less, with a coefficient's size taken as at least 86 μV/K and at most 500.", "The undoped crystal's own electrons and holes change the coefficient by 10 μV/K or more up to 10¹⁸ per cm³ at 900 K, and the second set's often at heavier doping and lower temperature too. Those values hang on the gap, and on giving electrons and holes the same relaxation time.", "The undoped values hang on the gap, and the coefficient above all on the assumption that electrons and holes have the same relaxation time. At 600 K they hold only for a perfect crystal, since a real one's defects can outnumber so few carriers. At 300 K so few carriers cross the gap that they aren't given.", "The remaining notes are on the crystal's structure and ground state.", "The crystal lies 11 meV per atom above another structure of this formula, a measured one (COD 9011965) in space group R-3m.", "The ground state's band edges weren't searched for again with spin–orbit coupling, so its gap with that may be too wide."]}, "run_times": {"this_property": ["r²SCAN single point (20 atoms, 20 k-points): 21 s on 4 vCPUs (AMD EPYC).", "r²SCAN single point (20 atoms, 84 k-points): 16 s on 16 vCPUs (AMD EPYC).", "r²SCAN single point with band energies, 4 runs (20 atoms, 20 k-points): from 13 s (bands at 22 k-points) to 20 s (bands at 55 k-points) on 16 vCPUs (AMD EPYC), summing to 68 s.", "r²SCAN+SOC single point with band energies, 19 runs (20 atoms, 20 k-points): from 26 s (bands at 4 k-points) to 8.6 min (bands at 48 k-points) on 16 vCPUs, summing to 47 min.", "Gaussian-process model of a hybrid's correction to the bands, 3 runs: 2 to 3 s each on 4 vCPUs (Intel Xeon), summing to 8 s.", "HSE06+SOC single point with band energies, 5 runs (20 atoms, 6 k-points, bands at 6 k-points, light settings): 2.1 to 4.0 min each on 32 vCPUs, summing to 17 min.", "BoltzTraP2, band interpolation and Boltzmann transport, 3 runs (20 atoms, 20 bands): from 10 s (408 irreducible k-points) to 21 s (774 irreducible k-points) on 4 vCPUs (AMD EPYC), summing to 50 s.", "BoltzTraP2, band interpolation and search for valleys (20 atoms, 20 bands, 211 irreducible k-points): 3 s on 4 vCPUs (AMD EPYC).", "Together these used 22 vCPU-hours."]}}